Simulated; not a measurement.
{"formula": "NbIrB3", "space_group": "Cmcm", "property": "plasma frequency and Fermi velocity", "method": {"name": "r²SCAN", "program": "The DFT code and BoltzTraP2 26.3.1", "known_error": "In our tests on 28 metals, its plasma frequencies missed the measured ones by 13% in the median and were mostly too high, most of all in the magnets Fe and FeSn, at 1.7 and 2.6 times the measured."}, "notes": ["BoltzTraP2 interpolated the bands from 900 irreducible k-points. The sums over the Fermi surface are at 300 K, without spin–orbit coupling. The plasma frequency is Drude's, unscreened. All electrons are taken to have one mean free path λ, which isn't calculated. Correlations that make electrons heavier are left out."], "structure": {"cell": {"a": 3.309, "b": 18.276, "c": 3.17}, "sites": [["Nb", "4c", 0, 0.0734, 0.25], ["Ir", "4c", 0, 0.7969, 0.25], ["B", "4c", 0, 0.376, 0.25], ["B", "4c", 0, 0.4752, 0.25], ["B", "4c", 0, 0.6779, 0.25]], "relaxed_in": "r²SCAN", "starting_structure": "a calculated one from the Alexandria database"}, "values": {"plasma_frequency_eV": 4.43, "rms_fermi_velocity_1e5_m_per_s": 5.44, "resistivity_times_mean_free_path_1e-16_ohm_m2": 14.7, "lowest_plasma_frequency_eV": 3.14, "highest_plasma_frequency_eV": 5.22, "resistivity_times_mean_free_path_along_best_axis_1e-16_ohm_m2": 11.0, "resistivity_times_mean_free_path_along_worst_axis_1e-16_ohm_m2": 27.8}, "ground_state": {"method": "r²SCAN", "program": "dft", "energy_above_hull_meV_per_atom": 47, "magnetic_order": "none"}, "notes_on_the_results": {"notes": ["The plasma frequency is 5.22 eV along c, 4.66 along a and 3.14 along b, with a root mean square of 4.43. On their own k-mesh, these sums have 0.24 states per eV and atom at the Fermi level.", "The resistivity times λ is 11.0 × 10⁻¹⁶ Ω m² along c, 12.9 along a and 27.8 along b, with a harmonic mean of 14.7."]}, "run_times": {"this_property": ["r²SCAN single point with band energies (10 atoms, 480 k-points, bands at 146 k-points): 16 s on 4 vCPUs (AMD EPYC).", "r²SCAN single point with band energies, 4 runs (10 atoms, 480 k-points): from 9 s (bands at 371 k-points) to 13 s (bands at 900 k-points) on 16 vCPUs (AMD EPYC), summing to 43 s.", "BoltzTraP2, band interpolation and Boltzmann transport, 3 runs (10 atoms, 4 bands): from 6 s (146 irreducible k-points) to 7 s (900 irreducible k-points) on 4 vCPUs (AMD EPYC), summing to 19 s.", "Together these used 14 vCPU-minutes."]}}